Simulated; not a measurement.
{"material": "amorphous SiO₂/largely crystalline HfO₂ with an oxide layer of 50% Eu and 50% Nb", "family": "dipole layers between amorphous silica and largely crystalline hafnia", "design": {"dopant": "Eu", "codopant": "Nb", "share": 50}, "added_cations_1e14_per_cm2": {"Eu": 3.63, "Nb": 3.63}, "method": "Learned potentials made this structure. NEP89 quenched the two films, and PET-MAD relaxed them, and then, with every mass set to 25 u, melted the middle of the stack at 5000 K, held it at 3200 K for 4.5 ps, cooled it to 1400 K in 9 ps and then to 100 K, and relaxed it. r²SCAN in VASP at 420 eV (PAW, Γ point, dipole correction) then relaxed it for up to 12 steps, towards 0.12 eV/Å. Atoms tagged 0 stayed where the potentials put them, and those tagged 2 moved as one body. A threshold shift is the vacuum step of a blank, which is the same stack with a layer of HfO₂, less this stack's. The learned potential is poor for open 4f shells, so it melted Y in place of Eu, and only the DFT relaxation tells the two apart. There Eu is trivalent, with its 4f electrons held in the core, so their levels are left out of the gap. Our DFT code has no PAW file of Eu, Gd or Yb with 4f in the core, so VASP calculated these cells. The undoped ones are our DFT code's.", "check_against_measurements": "This method missed its check: for six elements, differences between mean shifts were 0.32 V off, where 0.25 was allowed and predicting no change gives 0.44. That supports a large change's direction, and not its size. The other quantities are unchecked. No measured shift was compared for Eu. No measured shift was compared for Nb.", "limits": "There is no silicon channel, gate metal or fixed charge, and the layer was put at the interface by hand. The potentials have no explicit long-range electrostatics. PET-MAD's energies favour large dipoles more than r²SCAN's do, so it probably exaggerates differences between layers. The slab's free faces can set its gap. The melt's height is fixed by an assumed volume for each oxide, which the added thickness mostly repeats.", "note": "This is one small glass. Its step scatters from glass to glass by 0.6 to 1.2 V, depending on the layer, so only the mean of many is a prediction. A state's shares are of its weight inside VASP's PAW spheres, and another division would give other shares.", "zero_of_the_shifts": "The blank only adds HfO₂ to HfO₂, which should shift nothing, yet its vacuum step lies 0.26 ± 0.05 V from that of the stack with no layer, for an unknown cause. So the zero of these shifts is unsure by about that much, and those from the blank were mostly more negative than the measured ones. This layer's mean shift is negative from the blank and positive from the stack with no layer, so the calculation doesn't show which way it moves a threshold.", "threshold_shift_of_all_cells_V": {"mean": -0.213, "standard_error": 0.067, "cells": 127, "mean_from_the_stack_with_no_layer": 0.052}, "r2SCAN": {"vacuum_step_hafnia_less_silica_eV": -0.82, "slab_gap_eV": 2.956, "highest_filled_state_shares": {"O": 0.91, "Si": 0.0, "Hf": 0.07, "Eu": 0.0, "Nb": 0.02}, "lowest_empty_state_shares": {"O": 0.14, "Si": 0.0, "Hf": 0.04, "Eu": 0.03, "Nb": 0.79}, "threshold_shift_V": -0.568, "largest_force_left_eV_per_angstrom": 0.847, "dopants": {"Eu": {"effective_coordination_number": 5.82, "oxygen_bond_angstrom": 2.367, "share_of_its_oxygens_on_Si": 0.05, "share_of_its_oxygens_on_Hf": 0.64}, "Nb": {"effective_coordination_number": 5.04, "oxygen_bond_angstrom": 1.979, "share_of_its_oxygens_on_Si": 0.21, "share_of_its_oxygens_on_Hf": 0.47}}, "Si_O_Si_bridges": 45, "oxygens_on_one_Si": 6, "O_O_bonds": 0}, "structure_from_the_learned_potentials": {"cell_angstrom": [10.5, 10.5, 30.0], "elements": "O O O Si O O Si Si O O O O O O Si O O Si Si O O O Si O O Si Si Si Si O O O Si Si O O O O O O O O O Si O Si O O O O O O Si Si Si O Si O Si O Si O O Si O Si Si O O O O O O O Hf O O O Hf O O O Hf O O O O Hf Hf Hf O Hf Hf Hf O Hf Hf O Hf O Hf Hf O O O Hf Hf O O O O O Hf O O O Hf O O O Hf Hf O Hf O Hf Hf O O O O O O O O O Hf O O O O O O O O O Eu O O O O O O Eu O O Nb O Nb Nb O Eu O O Eu Nb O O", "tags": "001010111011001110000110000011110101011110001100110011000111111100001100212122211211121222112121112111212212211112122212222121111112221122221212111111111111111111111111", "positions_angstrom": [[1.993, 1.491, 9.078], [4.124, 2.274, 7.681], [1.946, 9.013, 12.566], [9.264, 4.665, 6.156], [8.666, 8.631, 9.982], [5.684, 2.677, 5.649], [4.89, 9.8, 9.705], [3.952, 3.83, 11.36], [8.416, 0.477, 10.796], [8.797, 4.752, 7.711], [9.39, 8.68, 15.347], [1.059, 5.676, 9.823], [2.145, 7.383, 8.141], [10.11, 0.345, 8.833], [6.562, 5.16, 10.941], [7.248, 6.632, 13.977], [3.708, 3.471, 9.822], [0.971, 0.713, 8.07], [4.201, 2.12, 6.075], [4.209, 0.537, 5.713], [8.827, 8.846, 6.166], [4.574, 2.583, 12.162], [8.755, 10.166, 9.423], [0.707, 1.694, 6.787], [6.186, 9.282, 6.145], [2.077, 8.446, 6.908], [9.853, 7.606, 6.476], [4.667, 9.713, 6.534], [5.223, 1.096, 12.034], [2.695, 6.904, 15.008], [7.56, 4.298, 11.882], [6.649, 4.609, 9.405], [0.854, 7.152, 9.105], [8.956, 3.577, 11.484], [7.365, 2.613, 7.78], [5.028, 5.05, 11.453], [4.688, 10.034, 8.122], [3.632, 9.22, 10.566], [1.352, 6.405, 12.429], [0.778, 8.102, 10.422], [4.185, 0.073, 12.748], [10.065, 7.369, 8.102], [2.804, 2.816, 5.502], [7.881, 3.848, 8.698], [5.335, 0.688, 10.45], [8.304, 0.874, 12.382], [1.689, 9.894, 7.513], [1.978, 3.761, 7.779], [10.299, 4.433, 11.772], [7.192, 6.626, 10.917], [3.549, 8.567, 6.233], [7.71, 10.076, 8.169], [3.557, 9.145, 12.218], [1.166, 5.15, 11.346], [2.926, 2.761, 8.648], [8.186, 3.61, 5.483], [1.425, 3.113, 6.394], [6.04, 8.681, 9.855], [9.894, 10.265, 15.072], [7.293, 8.872, 12.205], [7.29, 8.202, 10.722], [9.087, 2.29, 12.428], [6.716, 1.084, 12.703], [0.826, 7.978, 12.05], [9.304, 6.249, 5.74], [7.235, 2.443, 6.158], [7.643, 9.903, 6.559], [7.726, 0.898, 5.867], [8.861, 3.29, 9.883], [2.448, 4.274, 11.805], [0.268, 4.088, 5.823], [0.856, 7.983, 5.924], [8.217, 4.901, 24.464], [1.555, 5.177, 20.89], [1.673, 3.148, 24.088], [6.887, 5.432, 19.386], [8.215, 1.402, 24.46], [0.201, 10.149, 22.703], [9.588, 8.398, 22.99], [9.05, 1.273, 20.848], [4.15, 6.998, 18.675], [0.199, 3.15, 22.701], [0.323, 8.306, 18.892], [5.039, 3.666, 18.039], [3.656, 10.059, 18.724], [2.924, 10.156, 22.505], [1.067, 0.088, 18.382], [1.674, 10.149, 24.09], [1.674, 6.648, 24.084], [6.924, 6.649, 24.092], [0.939, 0.024, 15.415], [8.304, 3.02, 20.245], [4.34, 8.401, 22.987], [2.582, 10.447, 20.441], [2.968, 8.401, 24.456], [5.269, 8.782, 19.087], [4.464, 3.308, 20.098], [4.659, 5.838, 16.401], [6.92, 3.148, 24.089], [3.848, 8.601, 16.462], [1.194, 3.314, 20.504], [8.304, 6.6, 20.294], [0.525, 1.4, 24.516], [1.786, 5.323, 16.681], [2.968, 4.898, 24.455], [9.587, 1.399, 22.989], [8.089, 9.946, 20.374], [5.776, 8.403, 24.517], [5.45, 3.148, 22.699], [9.122, 0.026, 13.578], [6.744, 7.326, 17.336], [2.652, 3.213, 19.127], [2.528, 10.182, 16.854], [2.926, 6.651, 22.501], [1.687, 6.613, 18.742], [5.452, 6.651, 22.702], [4.335, 1.398, 22.989], [0.527, 4.902, 24.514], [6.214, 9.93, 17.434], [8.175, 10.15, 22.506], [6.923, 10.149, 24.089], [9.586, 4.9, 22.989], [8.218, 8.399, 24.462], [10.058, 1.407, 17.795], [0.527, 8.396, 24.515], [2.854, 6.676, 20.416], [7.782, 8.986, 16.834], [0.51, 2.796, 16.811], [9.454, 8.34, 20.807], [6.3, 0.032, 19.831], [9.503, 6.702, 18.62], [8.174, 6.649, 22.506], [0.202, 6.649, 22.695], [5.776, 4.899, 24.514], [4.073, 1.436, 20.849], [9.14, 4.816, 20.9], [4.339, 4.899, 22.985], [5.774, 1.399, 24.515], [2.921, 3.145, 22.502], [2.966, 1.401, 24.465], [1.306, 1.347, 20.864], [8.172, 3.153, 22.505], [4.203, 8.435, 20.847], [5.454, 10.15, 22.696], [1.638, 8.568, 20.374], [2.455, 3.902, 14.642], [2.848, 3.281, 16.818], [6.373, 2.741, 20.057], [1.411, 8.334, 17.124], [4.373, 7.973, 12.918], [9.035, 9.555, 18.506], [7.679, 4.673, 16.852], [10.176, 3.213, 19.164], [6.057, 1.466, 18.133], [10.305, 5.404, 15.095], [4.266, 5.097, 20.868], [8.163, 8.126, 13.738], [8.988, 0.502, 16.226], [1.573, 5.465, 14.588], [6.217, 5.397, 17.609], [3.614, 1.312, 16.642], [10.037, 4.858, 17.21], [6.888, 8.974, 14.969], [8.162, 1.951, 18.361], [5.105, 7.495, 14.847], [2.854, 6.963, 17.136], [6.965, 8.134, 20.09], [9.89, 7.982, 12.752]]}, "structure_after_r2SCAN": {"cell_angstrom": [10.5, 10.5, 30.0], "elements": "O O O Si O O Si Si O O O O O O Si O O Si Si O O O Si O O Si Si Si Si O O O Si Si O O O O O O O O O Si O Si O O O O O O Si Si Si O Si O Si O Si O O Si O Si Si O O O O O O O Hf O O O Hf O O O Hf O O O O Hf Hf Hf O Hf Hf Hf O Hf Hf O Hf O Hf Hf O O O Hf Hf O O O O O Hf O O O Hf O O O Hf Hf O Hf O Hf Hf O O O O O O O O O Hf O O O O O O O O O Eu O O O O O O Eu O O Nb O Nb Nb O Eu O O Eu Nb O O", "tags": "001010111011001110000110000011110101011110001100110011000111111100001100212122211211121222112121112111212212211112122212222121111112221122221212111111111111111111111111", "positions_angstrom": [[1.993, 1.491, 9.078], [4.124, 2.274, 7.681], [1.716, 9.398, 12.35], [9.264, 4.665, 6.156], [8.644, 8.717, 10.051], [5.684, 2.677, 5.649], [4.837, 9.962, 9.71], [3.879, 3.974, 11.353], [8.315, 0.588, 10.747], [8.797, 4.752, 7.711], [8.968, 9.358, 15.702], [1.046, 5.723, 9.866], [2.145, 7.383, 8.141], [10.11, 0.345, 8.833], [6.515, 5.253, 10.872], [6.613, 7.037, 14.199], [3.631, 3.49, 9.851], [0.971, 0.713, 8.07], [4.201, 2.12, 6.075], [4.209, 0.537, 5.713], [8.827, 8.846, 6.166], [4.443, 2.743, 12.227], [8.729, 10.223, 9.429], [0.707, 1.694, 6.787], [6.186, 9.282, 6.145], [2.077, 8.446, 6.908], [9.853, 7.606, 6.476], [4.667, 9.713, 6.534], [5.079, 1.272, 11.991], [1.789, 7.852, 14.9], [7.529, 4.466, 11.866], [6.625, 4.601, 9.375], [0.854, 7.152, 9.105], [8.928, 3.737, 11.495], [7.365, 2.613, 7.78], [4.983, 5.16, 11.368], [4.688, 10.034, 8.122], [3.505, 9.404, 10.451], [1.271, 6.704, 12.336], [0.661, 8.223, 10.318], [4.081, 0.2, 12.702], [10.065, 7.369, 8.102], [2.804, 2.816, 5.502], [7.881, 3.848, 8.698], [5.142, 0.916, 10.394], [8.162, 1.039, 12.312], [1.689, 9.894, 7.513], [1.978, 3.761, 7.779], [10.234, 4.638, 11.822], [7.102, 6.724, 10.783], [3.549, 8.567, 6.233], [7.71, 10.076, 8.169], [3.336, 9.355, 12.081], [1.139, 5.32, 11.442], [2.926, 2.761, 8.648], [8.186, 3.61, 5.483], [1.425, 3.113, 6.394], [6.022, 8.939, 10.047], [9.417, 10.866, 15.097], [7.338, 8.846, 12.33], [7.27, 8.307, 10.819], [9.004, 2.423, 12.399], [6.577, 1.249, 12.6], [0.681, 8.239, 11.938], [9.304, 6.249, 5.74], [7.235, 2.443, 6.158], [7.643, 9.903, 6.559], [7.726, 0.898, 5.867], [8.874, 3.386, 9.904], [2.427, 4.471, 11.85], [0.268, 4.088, 5.823], [0.856, 7.983, 5.924], [7.2, 5.89, 24.255], [0.578, 6.129, 20.731], [0.656, 4.138, 23.879], [6.212, 6.102, 19.195], [7.198, 2.391, 24.251], [-0.815, 11.139, 22.494], [8.571, 9.388, 22.78], [8.05, 2.286, 20.662], [3.175, 7.879, 18.559], [-0.817, 4.14, 22.492], [-0.509, 9.388, 18.662], [4.064, 4.502, 17.906], [2.884, 11.099, 18.564], [1.908, 11.145, 22.296], [0.287, 1.001, 18.232], [0.657, 11.138, 23.882], [0.657, 7.637, 23.875], [5.908, 7.638, 23.883], [0.473, 0.738, 15.236], [7.275, 4.051, 20.027], [3.323, 9.39, 22.778], [1.631, 11.444, 20.216], [1.951, 9.39, 24.248], [4.318, 9.668, 18.921], [3.503, 4.233, 19.93], [3.668, 6.567, 16.299], [5.904, 4.138, 23.88], [3.156, 9.466, 16.39], [0.232, 4.266, 20.353], [7.417, 7.582, 20.099], [-0.492, 2.389, 24.308], [0.737, 6.273, 16.507], [1.951, 5.888, 24.246], [8.571, 2.388, 22.78], [7.164, 10.97, 20.199], [4.76, 9.392, 24.308], [4.433, 4.137, 22.49], [8.85, 0.194, 13.54], [5.812, 7.94, 17.094], [1.685, 4.181, 18.965], [1.89, 11.084, 16.682], [1.91, 7.64, 22.292], [0.62, 7.521, 18.578], [4.435, 7.64, 22.493], [3.318, 2.388, 22.78], [-0.49, 5.891, 24.305], [5.571, 10.604, 17.311], [7.159, 11.139, 22.297], [5.906, 11.139, 23.88], [8.569, 5.889, 22.78], [7.201, 9.388, 24.253], [9.136, 2.263, 17.706], [-0.49, 9.386, 24.306], [1.842, 7.594, 20.236], [7.126, 9.486, 16.971], [-0.393, 3.69, 16.727], [8.48, 9.326, 20.645], [5.333, 0.885, 19.705], [8.393, 7.982, 18.256], [7.158, 7.639, 22.297], [-0.815, 7.638, 22.486], [4.759, 5.888, 24.305], [3.073, 2.398, 20.672], [8.252, 5.818, 20.709], [3.322, 5.888, 22.776], [4.757, 2.388, 24.306], [1.904, 4.134, 22.293], [1.95, 2.39, 24.256], [0.317, 2.291, 20.652], [7.155, 4.142, 22.296], [3.267, 9.378, 20.655], [4.437, 11.14, 22.487], [0.734, 9.539, 20.178], [1.2, 4.897, 14.408], [1.878, 4.164, 16.561], [5.387, 3.585, 19.876], [0.736, 9.345, 17.055], [3.984, 8.102, 12.802], [8.262, 10.702, 18.418], [6.728, 5.291, 16.59], [9.198, 4.184, 19.024], [5.062, 2.23, 17.902], [9.115, 6.677, 15.032], [3.295, 6.043, 20.666], [7.95, 8.243, 14.084], [8.514, 1.363, 16.008], [0.489, 6.565, 14.446], [5.328, 6.057, 17.444], [2.973, 2.233, 16.424], [9.07, 5.741, 17.162], [6.601, 9.42, 15.018], [7.232, 2.842, 18.179], [4.562, 8.23, 14.886], [1.962, 7.823, 16.986], [6.088, 9.011, 19.693], [9.922, 8.087, 12.954]]}, "run_times": ["melt and quench of 2 cells with the learned potential PET-MAD, 64 runs (168 atoms): 2,501 to 6,194 s each on 4 vCPUs (AMD EPYC, Intel Xeon).", "r²SCAN relaxation in VASP, 128 runs (168 atoms): 1,434 to 18,487 s each on 16 vCPUs (AMD EPYC, Intel Xeon).", "HSE06 single point in VASP, 4 runs (168 atoms): 1,682 to 2,807 s each on 16 vCPUs (AMD EPYC, Intel Xeon)."]}